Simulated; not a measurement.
{"formula": "Na6MnTe4", "space_group": "P6_3mc", "property": "band gap and magnetic moments under pressure", "method": {"name": "r²SCAN+rVV10, from cells of slightly less and more volume with the shape and atoms relaxed, at 0 K", "program": "dft", "known_error": "In our tests of r²SCAN on nine mostly stiff crystals without moments, the gap's dE/d ln V was on average 1.0 eV from the measured one and its dE/dP 7 meV per GPa, though a soft crystal's error per GPa can be many times that, and those tests say nothing of a magnet's slopes."}, "notes": ["The slopes leave out spin–orbit coupling, which can change them.", "The remaining notes are on the crystal's structure and ground state.", "Without a U, the gap in r²SCAN+rVV10 of a compound with moments on an open d shell can be several times too narrow.", "With spin–orbit coupling a gap in r²SCAN+rVV10 is usually too narrow, so it needn't be nearer the real one than the gap without.", "r²SCAN+rVV10 can choose the wrong magnetic order, or give one to a crystal that really has none."], "caution": "The crystal's structure or ground state is in some doubt; see the notes after the results.", "structure": {"cell": {"a": 9.999, "c": 7.62}, "sites": [["Na", "6c", 0.1498, 0.8502, 0], ["Na", "6c", 0.4738, 0.5262, 0.3271], ["Mn", "2b", "1/3", "2/3", 0.7056], ["Te", "2b", "1/3", "2/3", 0.0644], ["Te", "6c", 0.1842, 0.8158, 0.5964]], "relaxed_in": "r²SCAN+rVV10", "starting_structure": "a measured one from the Crystallography Open Database"}, "values": {"gap_slope_with_pressure_meV_per_GPa": 68.8, "gap_slope_with_log_volume_eV": -1.5, "least_direct_gap_slope_with_log_volume_eV": -1.5, "log_moment_slope_with_log_volume": 0.02, "hydrostatic_bulk_modulus_GPa": 21.8}, "ground_state": {"method": "r²SCAN+rVV10", "program": "dft", "energy_above_hull_meV_per_atom": 6, "band_gap_eV": 2.27, "band_gap_with_spin_orbit_eV": 2.17, "magnetic_order": "antiferromagnetic"}, "notes_on_the_results": {"notes": ["With 2% less and more volume (steps of 0.02 in ln V), and the shape and atoms relaxed, in the same magnetic order, the pressure changes by +0.45 and −0.42 GPa, which is a bulk modulus of 21.8 GPa. Each 1% of volume changes a by 0.23% and c by 0.54%.", "The r²SCAN+rVV10 gap changes by +30 meV when squeezed and by −30 meV when stretched, so dE/d ln V is −1.50 eV and dE/dP is 68.8 meV per GPa.", "The gap stays direct, so the least direct gap has nearly the same slope.", "The integral of the spin density's size, which is 0.46 μB per atom, changes by −0.05% when squeezed and by +0.05% when stretched, so d ln m/d ln V is 0.02.", "The remaining notes are on the crystal's structure and ground state.", "The ground state's band edges weren't searched for again with spin–orbit coupling, so its gap with that may be too wide."]}, "run_times": {"this_property": ["r²SCAN+rVV10 relaxation in a fixed cell, 9 runs (44 atoms, 32 k-points, spin-polarised): from 98 s (2 steps) to 2.6 min (4 steps) on 16 vCPUs (AMD EPYC), summing to 18 min.", "r²SCAN+rVV10 single point with band energies, 3 runs (44 atoms, 32 k-points, bands at 22 k-points, spin-polarised): 87 s to 2.1 min each on 16 vCPUs (AMD EPYC), summing to 5.8 min.", "Together these used 6.4 vCPU-hours."]}}